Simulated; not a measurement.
{"formula": "Y2AgAu4Al3", "space_group": "P-4m2", "property": "Mössbauer parameters", "of": {"nucleus": "197Au"}, "method": {"name": "r²SCAN", "program": "dft", "known_error": "Those of linear gold(I) were 11 to 38% too small, and those of square-planar gold(III) up to 1.9 mm/s off, most of all where the measured one is near zero."}, "notes": ["Spin–orbit coupling is left out, which can move the gradients at and beside Au. In our tests it moved some heavy elements' by next to nothing, and Bi's in Bi₂Se₃ by over half.", "The line was fitted to shifts from −1.47 to +2.45 mm/s, so one outside that range may be further off."], "caution": "Some of these results are doubtful; see the notes after them.", "structure": {"cell": {"a": 4.278, "c": 10.9}, "sites": [["Y", "2g", 0, 0.5, 0.2524], ["Ag", "1a", 0, 0, 0], ["Au", "1c", 0.5, 0.5, 0.5], ["Au", "1d", 0, 0, 0.5], ["Au", "2g", 0, 0.5, 0.8501], ["Al", "1b", 0.5, 0.5, 0], ["Al", "2g", 0, 0.5, 0.6269]], "relaxed_in": "r²SCAN", "starting_structure": "a calculated one from the Alexandria database"}, "values": {"sites": {"Au1": {"isomer_shift_mm_per_s": null, "quadrupole_splitting_mm_per_s": -0.98, "Vzz_1e21_V_per_m2": -9.25, "asymmetry": 0, "Vzz_axis": "along c"}, "Au2": {"isomer_shift_mm_per_s": null, "quadrupole_splitting_mm_per_s": -0.98, "Vzz_1e21_V_per_m2": -9.19, "asymmetry": 0, "Vzz_axis": "along c"}, "Au3": {"isomer_shift_mm_per_s": null, "quadrupole_splitting_mm_per_s": 0.24, "Vzz_1e21_V_per_m2": 2.12, "asymmetry": 0.64, "Vzz_axis": "at right angles to c"}}}, "ground_state": {"method": "r²SCAN", "program": "dft", "energy_above_hull_meV_per_atom": 87, "magnetic_order": "none"}, "notes_on_the_results": {"notes": ["The parameters are for atoms at rest. Velocities are for the γ ray of 77.3 keV. The splitting has the sign of eQVzz, for the ground level's tabulated quadrupole moment Q of +547 mb (Stone, IAEA, INDC(NDS)-0833, 2021). A site's number counts its element's sites in the structure's order.", "At Au1 the isomer shift comes out as +3.92 mm/s.", "At Au2 the isomer shift comes out as +4.00 mm/s.", "At Au3 the isomer shift comes out as +5.06 mm/s.", "At Au3, a coarser mesh of k-points changes the quadrupole splitting by 0.02 mm/s.", "By Löwdin's projections in the DFT code, Au1's d orbitals hold 9.60 electrons, and dxy + dx²−y² − (dxz + dyz)/2 − dz² is +0.01, with z along the axis of Vzz; Au2's d orbitals hold 9.59 electrons, and dxy + dx²−y² − (dxz + dyz)/2 − dz² is +0.02, with z along the axis of Vzz; Au3's d orbitals hold 9.60 electrons, and dxy + dx²−y² − (dxz + dyz)/2 − dz² is −0.05, with z along the axis of Vzz. These counts move charge from anions to cations, so they compare only between sites with like neighbours, and to about 0.03 electron. A positive imbalance makes Vzz more positive, but uneven p orbitals, which aren't counted, often outweigh it.", "The isomer shift is against a source in Pt, from the density at the nucleus by a straight line that is fitted to the measured shifts of 12 sites. It misses those by nearly a fifth of their range, so the shift isn't given as a value."]}, "run_times": {"this_property": ["r²SCAN single point with electric field gradients (10 atoms, 1,960 k-points): 50 s on 4 vCPUs (AMD EPYC).", "r²SCAN single point with electric field gradients on a coarser k-mesh as a check (10 atoms, 968 k-points): 90 s on 4 vCPUs (Intel Xeon).", "r²SCAN single point (10 atoms, 432 k-points): 35 s on 4 vCPUs (AMD EPYC).", "Together these used 12 vCPU-minutes."]}}